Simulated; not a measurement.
{"formula": "Zr3Au4", "space_group": "I4/mmm", "property": "relaxed structure and formation energy", "method": {"name": "r²SCAN", "program": "our DFT code", "known_error": "On alloys and other crystals with few anions or none in our tests, it missed measured formation enthalpies by 0.05 eV per atom and volumes by 1.5% on average. Its competing phases and elements may have used any of our builds. Put on one zero, their energies agreed within 0.13 meV per atom in nine of ten, but about one magnetic run in fifty ended in another state."}, "notes": ["A learned potential took the relaxation's first steps, and DFT finished it. No distortion of lower symmetry was looked for, except any that an order of spins or orbitals brings, so the crystal may be unstable against one.", "The values with spin–orbit coupling rest on a further run, with no atom moved. All the others leave it out. In our tests on six compounds, our DFT code and VASP differed by 0.01 eV per atom on average in the coupling's effect on the formation energy.", "The hull is built from a list of measured and predicted phases of these elements, in the same method. Most of those were relaxed by a learned potential and then loosely by DFT, which in a few left the potential's cell as it was.", "In our tests the cohesive energies of 22 transition metals missed by 0.4 eV per atom on average, and a compound carries its elements' errors in proportion.", "The states at the Fermi level are averaged over about 0.1 eV.", "A label such as Zr1 counts that element's sites, in the structure's order.", "The formation energy is relative to ω-Zr (lower in r²SCAN than its usual form) and fcc Au.", "Our list of phases has no other structure of this formula, so none was compared."], "values": {"formation_energy_eV_per_atom": -0.623, "energy_above_hull_meV_per_atom": 19, "cohesive_energy_eV_per_atom": 5.02, "band_gap_eV": 0.0, "states_at_fermi_level_per_eV_per_atom": 0.43, "unenhanced_sommerfeld_coefficient_mJ_per_K2_per_mol_of_atoms": 1.01, "density_g_per_cm3": 12.97, "volume_Å3_per_atom": 19.42, "magnetic_order": "none", "formation_energy_with_spin_orbit_eV_per_atom": -0.648, "band_gap_with_spin_orbit_eV": 0.0, "states_at_fermi_level_with_spin_orbit_per_eV_per_atom": 0.42, "dimensions_of_bonding": 3, "is_polar": false, "nearest_neighbours_Å": {"Zr–Au": 2.89}, "neighbours": {"Zr1": "10 Au (8 at 2.91 and 2 at 2.99 Å) and 4 Zr at 3.56 Å", "Zr2": "6 Au (4 at 2.89, 1 at 2.96 and 1 at 3.33 Å) and 8 Zr (4 at 3.16 and 4 at 3.56 Å)", "Au1": "6 Zr (4 at 2.89, 1 at 2.99 and 1 at 3.33 Å) and 4 Au at 2.95 Å", "Au2": "5 Zr (4 at 2.91 and 1 at 2.96 Å) and 5 Au (1 at 2.92 and 4 at 2.95 Å)"}, "lowest_mixture_of_other_formulas": [{"formula": "Zr7Au10", "space_group": "Cmce", "share_of_atoms": 0.809, "formation_energy_eV_per_atom": -0.652, "structure_is_by_analogy": true}, {"formula": "ZrAu", "space_group": "P4/nmm", "share_of_atoms": 0.191, "formation_energy_eV_per_atom": -0.599, "structure_is_by_analogy": true}], "energy_above_that_mixture_meV_per_atom": 19}, "structure": {"cell": {"a": 3.556, "c": 21.497}, "sites": [["Zr", "2a", 0, 0, 0], ["Zr", "4e", 0, 0, 0.2943], ["Au", "4e", 0, 0, 0.1392], ["Au", "4e", 0, 0, 0.4322]], "relaxed_in": "r²SCAN", "before_relaxation": {"source": "a calculated one from the Alexandria database", "space_group": "I4/mmm", "cell": {"a": 3.579, "c": 21.671}, "sites": [["Zr", "2a", 0, 0, 0], ["Zr", "4e", 0, 0, 0.2938], ["Au", "4e", 0, 0, 0.1398], ["Au", "4e", 0, 0, 0.4318]]}}, "notes_on_the_results": {"notes": ["The relaxed crystal is itself among the listed phases, one from Alexandria.", "No lower state came from starting with parallel or opposed spins."]}, "run_times": {"relaxation_and_ground_state": ["The learned potential PET-MAD, first guess at the structure, which DFT may not use (7 atoms): 11 s on 4 vCPUs (AMD EPYC).", "Our DFT code, r²SCAN single point, 8 runs: from 7 s (7 atoms, 256 k-points, light settings) to 29 s (14 atoms, 128 k-points, spin-polarised, light settings) on 4 vCPUs (AMD EPYC), summing to 2.0 min.", "Our DFT code, r²SCAN single point, 2 runs (14 atoms, spin-polarised, light settings): 14 s (128 k-points) and 20 s (196 k-points) on 16 vCPUs (AMD EPYC).", "Our DFT code, r²SCAN relaxation (7 atoms, 288 k-points, 5 steps): 18 s on 4 vCPUs (AMD EPYC).", "Our DFT code, r²SCAN single point with band energies (7 atoms, 324 k-points, bands at 157 k-points): 24 s on 4 vCPUs (AMD EPYC).", "Our DFT code, r²SCAN single point with density of states (7 atoms, 144 k-points, 1,152-point k-mesh for the density of states): 15 s on 4 vCPUs (AMD EPYC).", "Our DFT code, r²SCAN+SOC single point with density of states (7 atoms, 144 k-points, 1,152-point k-mesh for the density of states): 16 s on 16 vCPUs (AMD EPYC).", "Together these used 26 vCPU-minutes."]}}